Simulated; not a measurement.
{"material": "I4/mmm In(001) on R3m Ga₃PO₇(11-20)", "family": "metals on semiconductors and insulators", "design": {"substrate": "Ga3PO7", "film": "In", "fit": 1}, "method": "One abrupt interface between two stoichiometric slabs in vacuum, at 0 K, with the film strained to the substrate. Indices are on the axes of each space group's standard setting. Each crystal was relaxed beforehand in r²SCAN+rVV10 in VASP. The learned potential PET-MAD ranked its faces and endings, and with D3 chose the arrangement, and but for magnetic metals and some other magnets set the film's thinning and inner displacements and each slab's far face, which DFT holds as they are. r²SCAN+rVV10 in our DFT code (PAW, 480 eV, dipole correction) relaxed up to 6 Å on each side of the interface, and the same atoms of each slab alone, for up to three pairs of endings. The values are those of the pair with the highest work of separation less the cost of its two cuts, which is the potential's less what the bare slabs gain in DFT. That pair's bare substrate is then looked up in a table, made once beforehand, of the slabs that this library's calculations relaxed for the same cut of that face. The lowest in the same cell and on the same k-mesh is taken, unless one on another mesh, or in a smaller cell that tiles this one, is clearly lower. Any with more paired anions is passed over. The table's slab is run as it stands, in this cell and on this k-mesh, and here it's 0.24 J/m² lower than the search's own. So the work of separation, the substrate's bare levels and the dipole are that slab's. The bare film is the search's own, and may not be its lowest. The field that carries the joined cell's band edges to the interface is still fitted with the search's own slab. Band edges are those of the unstrained bulk crystals in HSE06, plus any spin–orbit shift, lined up by the atoms' potentials in each slab's middle, and followed to the interface along any field there. The spin–orbit shifts of Ga₃PO₇ are from r²SCAN in VASP.", "check_against_measurements": {"summary": "The barriers were compared with published measurements on 249 pairs, whatever face was measured and with a pair's two barriers related by its measured gap, and were 0.45 eV off for electrons and 0.53 for holes (root mean square), with the largest misses on wide gaps. Their differences between two substrates under one metal beat predicting none, though for electrons only narrowly without the gaps of over 5 eV, but those between two metals on one substrate didn't: they were 0.44 eV off against 0.38, though 70% of those measured at 0.2 eV or more had the right sign. The works were compared with those of 62 pairs, mostly from liquid drops on ceramics or glass and then raised by 28% (the median by which the solid metals' calculated surface energies exceed their liquids' measured surface tensions), and were 0.76 J/m² too high on average, most of all on nitrides, SiC and diamond, and their differences were worse than predicting none (1.04 against 0.54 J/m²). The dipole is unchecked. Where two metals' barriers were calculated to differ by 0.65 eV or more, the measured difference was typically a third of that, so a ranking of metals is the calculation's, and may not hold in real contacts. The 25 electron barriers that were calculated at 0.6 eV or less, with 1.5 eV or more for holes, were 0.5 eV too low on average. About a fifth of the library was added after this comparison: most of its magnets, ordered alloys and semimetals, every crystal of over 24 atoms, and those with Pr, Nd or a noble gas. Eleven electron barriers with those metals, seven of them Cr's, were then 0.77 eV off, or 0.43 without Cr on BN, which was 2.2 eV too low. Three more were stopped unfinished.", "properties": {"electron barrier": {"bar": "missed, with an error in a change of substrate of 0.63 eV, against a bar of 0.40 and 1.31 for predicting no change", "least_change_taken_as_resolved": "0.65 eV"}, "hole barrier": {"bar": "missed, with an error in a change of substrate of 0.80 eV, against a bar of 0.40 and 1.71 for predicting no change", "least_change_taken_as_resolved": "0.8 eV"}}, "failed": {"a barrier's change between two metals on one substrate": "an error of 0.44 eV, against a bar of 0.40 and 0.38 for predicting no change", "work of separation": "an error in a change of 1.04 J/m², against a bar of 0.45 and 0.54 for predicting no change"}}, "known_limit": "Against measurements of liquid metals on crystals with a gap, this method's works of separation did worse than predicting no change. They are those of ideal, clean faces, and can be many times the measured ones, above all on diamond, SiC and nitrides.", "warnings": ["Nothing tests how far the two crystals would react in time, or whether this interface could be grown. Other faces, endings or oxygen contents can give very different values."], "caution": "Some of these results are doubtful; see the notes after them.", "substrate": {"formula": "Ga3PO7", "space_group": "R3m", "lattice_lengths_A": [7.89, 7.89, 6.735], "face": "(11-20)", "cells_in_the_ending": 1, "outer_planes_before_relaxing": "GaO₂, GaPO₃ at 1.5 Å, GaO₂ at 3.0 Å", "on_the_relaxed_bare_face": "each element's outermost atom lies at a depth of 0.0 Å for O, 0.4 Å for Ga and 1.7 Å for P", "hse06_gap_eV": 5.47, "r2scan_rvv10_gap_without_spin_orbit_coupling_eV": 4.2, "spin_orbit_coupling_included": true, "bare_ionisation_energy_eV": 8.56, "bare_electron_affinity_eV": 3.09}, "film": {"formula": "In", "space_group": "I4/mmm", "lattice_lengths_A": null, "face": "(001)", "cells_in_the_ending": 1, "outer_planes_before_relaxing": "In, In at 2.4 Å", "note": "The lattice lengths are the unstrained crystal's, and the bare levels the strained film's.", "bare_work_function_eV": 3.95}, "fit": null, "values": {"electron_barrier_eV": 1.64, "hole_barrier_eV": 3.83, "work_of_separation_J_per_m2": 1.21, "shortest_distance_across_A": 2.15, "interface_dipole_eV": -0.78}, "standard_errors": {}, "definitions": {"electron_barrier_eV": "The substrate's conduction edge less the Fermi level.", "hole_barrier_eV": "The Fermi level less the substrate's valence edge.", "work_of_separation_J_per_m2": "The energy to part the interface into two relaxed slabs, with the film still strained.", "shortest_distance_across_A": "The shortest distance between an atom of the substrate and one of the film.", "interface_dipole_eV": "How far joining raises the film's levels against the substrate's, from where a common vacuum level puts them."}, "search": ["the learned potential PET-MAD, with D3's dispersion, relaxed 32 placings of 2 pairs of endings, and has a work of separation of 1.45 J/m² for this one, against its own bare slabs", "Ga₃PO₇ ends, before relaxing and in one cell of its face, in GaO₂, GaPO₃ at 1.5 Å, GaO₂ at 3.0 Å"], "other_endings": ["with Ga₃PO₇ ending in Ga, O₂ at 1.0 Å, GaPO₃ at 2.4 Å, the search's own cells rank 0.23 J/m² behind in the same DFT, and that pair was taken no further"], "bonding": "shortest distance across 2.15 Å (In–O, the film's atom first); contacts within 1.17 times their covalent radii and 0.7 Å of both atoms' shortest: In–O 8.1 per nm² at 2.15–2.34 Å, In–Ga 4.9 per nm² at 2.70–2.98 Å", "structure": {"cell_A": [[-2.101, 6.041, 0.0], [-8.056, -6.041, 0.0], [0.0, 0.0, 44.8]], "symbols": "Ga O O Ga P O O O O O Ga Ga O O Ga P O O O O O Ga Ga O O Ga P O O O O O Ga Ga O O Ga P O O O O O Ga Ga O O Ga P O O O O O Ga Ga O O Ga P O O O O O Ga Ga O O Ga P O O O O O Ga Ga O O Ga P O O O O O Ga Ga O O Ga P O O O O O Ga Ga O O Ga P O O O O O Ga In In In In In In In In In In In In In In In In In In In In In In In In In In In In In In", "substrate_atoms": 110, "positions_from_the_learned_potential_A": [[-1.0, 0.81, 7.38], [-4.81, -0.45, 6.9], [-2.55, 2.17, 7.22], [-3.58, -0.84, 8.23], [-3.65, 2.62, 8.23], [-4.73, 1.51, 8.52], [-2.02, 0.14, 8.74], [-4.5, 3.77, 7.67], [-3.07, 2.86, 9.62], [-4.51, -0.97, 9.91], [-0.76, 0.37, 10.13], [-1.86, 3.46, 10.9], [-5.7, 2.02, 10.99], [-1.9, -0.54, 11.26], [-4.53, 2.24, 12.47], [-2.81, -0.54, 12.47], [-3.5, -1.95, 12.47], [-2.91, 3.16, 12.47], [-3.94, 0.46, 12.47], [-1.97, -0.5, 13.73], [-5.66, 2.01, 13.96], [-1.84, 3.42, 14.0], [-0.79, 0.4, 14.87], [-4.61, -1.01, 14.91], [-3.02, 2.52, 15.15], [-3.48, -0.78, 16.41], [-3.86, 2.48, 16.41], [-4.55, 1.07, 16.41], [-1.86, 0.14, 16.41], [-4.99, 3.49, 16.41], [-3.02, 2.52, 17.67], [-4.61, -1.01, 17.91], [-0.79, 0.4, 17.95], [-1.84, 3.42, 18.82], [-5.66, 2.01, 18.86], [-1.97, -0.5, 19.09], [-4.53, 2.24, 20.36], [-2.81, -0.54, 20.36], [-3.5, -1.95, 20.36], [-2.91, 3.16, 20.36], [-3.94, 0.46, 20.36], [-1.99, -0.51, 21.64], [-5.64, 2.02, 21.87], [-1.84, 3.43, 21.88], [-0.8, 0.39, 22.74], [-4.62, -1.04, 22.87], [-3.05, 2.57, 23.03], [-3.48, -0.81, 24.33], [-3.8, 2.52, 24.34], [-4.53, 1.1, 24.33], [-1.82, 0.06, 24.32], [-4.98, 3.47, 24.46], [-2.89, 2.57, 25.55], [-4.41, -0.8, 26.0], [-0.7, 0.4, 25.81], [-6.08, 0.81, 7.38], [-9.89, -0.45, 6.9], [-5.53, -3.87, 7.22], [-8.66, -0.84, 8.23], [-6.62, -3.42, 8.23], [-7.71, -4.53, 8.52], [-7.09, 0.14, 8.74], [-7.48, -2.27, 7.67], [-6.05, -3.18, 9.62], [-9.59, -0.97, 9.91], [-5.84, 0.37, 10.13], [-4.84, -2.58, 10.9], [-8.68, -4.02, 10.99], [-6.98, -0.54, 11.26], [-7.51, -3.8, 12.47], [-7.88, -0.54, 12.47], [-8.58, -1.95, 12.47], [-5.89, -2.88, 12.47], [-9.01, 0.46, 12.47], [-7.05, -0.5, 13.73], [-8.64, -4.03, 13.96], [-4.82, -2.62, 14.0], [-5.87, 0.4, 14.87], [-9.69, -1.01, 14.91], [-6.0, -3.52, 15.15], [-8.56, -0.78, 16.41], [-6.83, -3.56, 16.41], [-7.53, -4.97, 16.41], [-6.94, 0.14, 16.41], [-7.96, -2.56, 16.41], [-6.0, -3.52, 17.67], [-9.69, -1.01, 17.91], [-5.87, 0.4, 17.95], [-4.82, -2.62, 18.82], [-8.64, -4.03, 18.86], [-7.05, -0.5, 19.09], [-7.51, -3.8, 20.36], [-7.88, -0.54, 20.36], [-8.58, -1.95, 20.36], [-5.89, -2.88, 20.36], [-9.01, 0.46, 20.36], [-7.05, -0.51, 21.63], [-8.66, -4.03, 21.85], [-4.82, -2.63, 21.87], [-5.86, 0.39, 22.73], [-9.69, -1.01, 22.83], [-6.03, -3.58, 22.95], [-8.53, -0.79, 24.28], [-6.79, -3.55, 24.26], [-7.55, -4.93, 24.3], [-6.88, 0.09, 24.31], [-7.91, -2.53, 24.33], [-5.85, -3.48, 25.45], [-9.44, -0.84, 25.91], [-5.8, 0.57, 25.78], [-8.42, -2.3, 37.9], [-2.41, 4.74, 35.42], [-8.42, -2.3, 32.94], [-2.25, 4.93, 30.2], [-8.37, -1.06, 27.74], [-7.37, -5.32, 37.9], [-1.36, 1.72, 35.42], [-7.37, -5.32, 32.94], [-1.46, 1.75, 30.73], [-8.38, -4.11, 28.03], [-3.4, 2.73, 37.9], [-3.35, -2.3, 35.42], [-3.4, 2.74, 32.94], [-5.21, 3.61, 30.54], [-3.2, 2.98, 27.66], [-2.35, -0.29, 37.9], [-4.4, 0.72, 35.42], [-2.35, -0.28, 32.94], [-4.22, 0.42, 30.23], [-2.78, -0.49, 27.71], [-6.44, 1.73, 37.9], [-6.38, -3.31, 35.42], [-6.44, 1.73, 32.94], [-6.31, -3.36, 30.31], [-6.07, 1.66, 28.21], [-5.39, -1.29, 37.9], [-7.43, -0.29, 35.42], [-5.39, -1.29, 32.94], [-7.25, -0.29, 30.51], [-5.67, -2.26, 27.19]], "relaxed_positions_A": [[-1.0, 0.81, 7.38], [-4.81, -0.45, 6.9], [-2.55, 2.17, 7.22], [-3.58, -0.84, 8.23], [-3.65, 2.62, 8.23], [-4.73, 1.51, 8.52], [-2.02, 0.14, 8.74], [-4.5, 3.77, 7.67], [-3.07, 2.86, 9.62], [-4.51, -0.97, 9.91], [-0.76, 0.37, 10.13], [-1.86, 3.46, 10.9], [-5.7, 2.02, 10.99], [-1.9, -0.54, 11.26], [-4.53, 2.24, 12.47], [-2.81, -0.54, 12.47], [-3.5, -1.95, 12.47], [-2.91, 3.16, 12.47], [-3.94, 0.46, 12.47], [-1.97, -0.5, 13.73], [-5.66, 2.01, 13.96], [-1.84, 3.42, 14.0], [-0.79, 0.4, 14.87], [-4.61, -1.01, 14.91], [-3.02, 2.52, 15.15], [-3.48, -0.78, 16.41], [-3.86, 2.48, 16.41], [-4.55, 1.07, 16.41], [-1.86, 0.14, 16.41], [-4.99, 3.49, 16.41], [-3.02, 2.52, 17.67], [-4.61, -1.01, 17.91], [-0.79, 0.4, 17.95], [-1.84, 3.42, 18.82], [-5.66, 2.01, 18.86], [-1.97, -0.5, 19.09], [-4.53, 2.24, 20.36], [-2.81, -0.54, 20.36], [-3.5, -1.95, 20.36], [-2.91, 3.16, 20.36], [-3.94, 0.46, 20.36], [-1.98, -0.51, 21.63], [-5.65, 2.0, 21.85], [-1.84, 3.42, 21.89], [-0.81, 0.4, 22.76], [-4.64, -1.05, 22.85], [-3.05, 2.52, 23.01], [-3.49, -0.83, 24.32], [-3.82, 2.5, 24.31], [-4.55, 1.08, 24.3], [-1.84, 0.04, 24.31], [-5.01, 3.45, 24.37], [-2.94, 2.56, 25.53], [-4.41, -0.82, 25.98], [-0.73, 0.38, 25.82], [-6.08, 0.81, 7.38], [-9.89, -0.45, 6.9], [-5.53, -3.87, 7.22], [-8.66, -0.84, 8.23], [-6.62, -3.42, 8.23], [-7.71, -4.53, 8.52], [-7.09, 0.14, 8.74], [-7.48, -2.27, 7.67], [-6.05, -3.18, 9.62], [-9.59, -0.97, 9.91], [-5.84, 0.37, 10.13], [-4.84, -2.58, 10.9], [-8.68, -4.02, 10.99], [-6.98, -0.54, 11.26], [-7.51, -3.8, 12.47], [-7.88, -0.54, 12.47], [-8.58, -1.95, 12.47], [-5.89, -2.88, 12.47], [-9.01, 0.46, 12.47], [-7.05, -0.5, 13.73], [-8.64, -4.03, 13.96], [-4.82, -2.62, 14.0], [-5.87, 0.4, 14.87], [-9.69, -1.01, 14.91], [-6.0, -3.52, 15.15], [-8.56, -0.78, 16.41], [-6.83, -3.56, 16.41], [-7.53, -4.97, 16.41], [-6.94, 0.14, 16.41], [-7.96, -2.56, 16.41], [-6.0, -3.52, 17.67], [-9.69, -1.01, 17.91], [-5.87, 0.4, 17.95], [-4.82, -2.62, 18.82], [-8.64, -4.03, 18.86], [-7.05, -0.5, 19.09], [-7.51, -3.8, 20.36], [-7.88, -0.54, 20.36], [-8.58, -1.95, 20.36], [-5.89, -2.88, 20.36], [-9.01, 0.46, 20.36], [-7.05, -0.51, 21.63], [-8.67, -4.05, 21.83], [-4.82, -2.64, 21.89], [-5.87, 0.39, 22.76], [-9.7, -1.01, 22.8], [-6.02, -3.63, 22.93], [-8.55, -0.79, 24.27], [-6.82, -3.55, 24.22], [-7.57, -4.94, 24.29], [-6.9, 0.08, 24.32], [-7.95, -2.55, 24.18], [-5.93, -3.42, 25.43], [-9.48, -0.89, 25.87], [-5.81, 0.56, 25.81], [-8.39, -2.17, 38.02], [-2.38, 4.87, 35.54], [-8.4, -2.17, 33.06], [-2.3, 5.07, 30.45], [-8.5, -1.01, 27.78], [-7.34, -5.19, 38.02], [-1.33, 1.85, 35.54], [-7.34, -5.19, 33.06], [-1.55, 1.97, 30.75], [-8.23, -4.24, 28.1], [-3.37, 2.86, 38.02], [-3.32, -2.18, 35.54], [-3.37, 2.86, 33.06], [-5.15, 3.63, 30.59], [-3.13, 3.08, 27.65], [-2.32, -0.16, 38.02], [-4.37, 0.84, 35.54], [-2.32, -0.16, 33.06], [-4.24, 0.41, 30.33], [-2.89, -0.4, 27.71], [-6.41, 1.85, 38.02], [-6.35, -3.19, 35.54], [-6.41, 1.85, 33.06], [-6.23, -3.22, 30.56], [-6.06, 1.74, 28.22], [-5.36, -1.17, 38.02], [-7.4, -0.17, 35.54], [-5.36, -1.17, 33.06], [-7.28, -0.2, 30.58], [-5.74, -2.24, 27.22]], "largest_force_eV_per_A": 0.052}, "notes_on_the_results": {"warnings": ["The joined cell has rearranged, moving an atom of In in In by 1.4 Å, and another search could end elsewhere.", "Alone, the slab of Ga₃PO₇ has rearranged, moving an atom of Ga by 1.8 Å. Its bare levels are that slab's, and the work is measured against it.", "The calculated cell of In differs in shape from its measured one by over 5%, so the fit and the strains may not be the real crystal's.", "The method joins the film to the table's slab again only where under 0.5 J/m² of work is left, so this joined cell is the search's own, and may not be the lowest. A lower one would have a higher work, and could have another line-up and dipole.", "The comparison with measurements had each search's own bare slabs and joined cell, so it doesn't test a work that is found this way."], "why_null": "Values of lattice_lengths_A and fit that aren't known to be sound are left out."}, "run_times": ["structure search with the learned potential PET-MAD and D3 (140 atoms): 431 s on 16 vCPUs (Intel Xeon).", "r²SCAN+rVV10 potentials and edges of a bulk crystal in our DFT code (11 atoms): 20 s on 16 vCPUs (AMD EPYC).", "HSE06 band edges of a bulk crystal in our DFT code (11 atoms): 11 s on 16 vCPUs (AMD EPYC).", "r²SCAN+rVV10 relaxation of a slab in our DFT code, 5 runs (30 to 140 atoms): 27 to 722 s each on 16 vCPUs (AMD EPYC, Intel Xeon).", "r²SCAN+rVV10 single point of a slab in our DFT code, 5 runs (30 to 140 atoms): 43 to 348 s each on 16 vCPUs (AMD EPYC, Intel Xeon).", "r²SCAN+rVV10 single point of the table's slab in our DFT code (110 atoms): 296 s on 16 vCPUs (Intel Xeon).", "HSE06 band edges of Ga₃PO₇, at listed points and over the zone, in our DFT code (11 atoms): 16 s on 16 vCPUs (AMD EPYC)."]}